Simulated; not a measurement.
{"material": "amorphous Sn₅₆Zn₂₃Si₂₁ oxide", "family": "amorphous oxide semiconductors", "design": {"base": "Sn", "second": "Zn", "second_percent": 23, "third": "Si", "third_percent": 21, "fourth": null, "fourth_percent": 0}, "nominal_atomic_percent": {"O": 63.9, "Si": 7.58, "Sn": 20.22, "Zn": 8.3}, "method": "One cell of this glass, which learned potentials quenched from the melt and DFT then relaxed. One cell's values scatter about the glass's. Springs kept the hot anions from pairing. So fast a quench leaves more disorder than a real glass has, and the composition may really crystallise or unmix. VASP then calculated the cells in r²SCAN+rVV10 at one k-point, without spin. A cell counts as relaxed if no force is over 0.15 eV/Å. A learned potential proposes how the ions follow a strain or a field, and directions in which it slides are pinned. That can leave one cell's modulus a fifth too high. The moduli are Voigt's averages, an upper bound. Neighbours are counted within 1.32 times the cation's usual distance to its three nearest anions, and their means are over the cations. The mean bond length averages each kind of bond's median. The formation energy is from the elements' crystals and molecules, whose runs had their own cutoff and k-meshes, with no correction. The electrons' responses are plain r²SCAN's. ε∞ is from our DFT code, by perturbation theory on a 3×3×3 mesh, with the cells as VASP had relaxed them. The ions' part of κ is VASP's, with Born charges from a finite field at one k-point. The spectrum is VASP's, of independent electrons on a 3×3×3 mesh, with the empty bands raised by HSE06's shift. Tauc's line is fitted where α is 30,000 to 200,000 per cm, and no gap is given where it ends well below the cells' lowest transitions. The index is at 633 nm, from our DFT code's ε∞, with that spectrum's dispersion.", "check_against_measurements": {"summary": "Against measurements on dense films and bulk glasses of oxides and oxynitrides, this method's mean error, and its root-mean-square error in a change, were: density 1% low and 5% (45 cases); Young's modulus 18% low and 21% (29 cases); index 1% high and 3% (34 cases); dielectric constant κ 3% low and 37% (76 cases); Tauc gap 13% low and 23% (31 cases, and 1 with no value). Over amorphous materials of all sorts, they were 1% high and 2% for 50 bond lengths, and 1% high and 13% for 53 coordination numbers. No formation energy or thermal conductivity was compared. Those cases had ε∞ from VASP's finite field at one k-point, so the index and κ with our DFT code's ε∞ haven't been compared with measurements.", "properties": {"density": {"bar": "met", "least_change_taken_as_resolved": "12%"}, "Young's modulus": {"bar": "missed, with an error in a change of 21% (23% among films), against a bar of 11% and 64% for predicting no change", "least_change_taken_as_resolved": "26%"}, "refractive index": {"bar": "missed, with an error in a change of 4.1% among films, against a bar of 3.5% and 19% for predicting no change", "least_change_taken_as_resolved": "7%"}, "dielectric constant κ": {"bar": "missed, with an error in a change of 37% (45% among films), against a bar of 15% and 90% for predicting no change", "least_change_taken_as_resolved": "57%"}, "mean bond length": {"bar": "missed, with an error in a change of 2.7% among films, against a bar of 2% and 22% for predicting no change", "least_change_taken_as_resolved": "4%"}, "mean coordination number": {"bar": "missed, with an error in a change of 13% (15% among films), against a bar of 10% and 69% for predicting no change", "least_change_taken_as_resolved": "17%"}}}, "atoms_in_the_cell": {"O": 64, "Si": 8, "Sn": 20, "Zn": 8}, "density_g_per_cm3": 5.179, "youngs_modulus_gpa": 82.678, "mean_coordination": 4.889, "mean_bond_length_angstrom": 1.955, "formation_energy_ev_per_atom": -1.955, "static_dielectric_constant": 10.886, "refractive_index": 1.916, "tauc_gap_ev": 2.85, "bulk_modulus_gpa": 71.603, "shear_modulus_gpa": 31.616, "electronic_dielectric_constant": 3.535, "hse06_gap_between_levels_at_gamma_ev": 2.835, "failures": [], "structure_from_the_learned_potential": {"cubic_cell_side_angstrom": 11.006, "positions_angstrom": {"O": [[0.061, 10.613, 5.452], [5.78, 5.48, 4.399], [5.443, 0.192, 4.854], [1.338, 8.126, 10.802], [9.565, 6.584, 10.667], [4.923, 3.946, 9.302], [10.047, 3.047, 8.986], [1.578, 6.261, 1.846], [7.205, 7.257, 8.64], [4.456, 0.232, 1.349], [7.125, 2.473, 8.175], [3.907, 2.329, 6.685], [9.289, 5.683, 7.766], [0.57, 4.533, 6.417], [6.043, 9.107, 2.743], [1.513, 8.861, 4.073], [7.208, 8.586, 5.435], [3.001, 5.417, 10.807], [3.739, 5.19, 2.406], [7.296, 0.866, 2.485], [8.143, 0.608, 5.574], [8.201, 7.442, 2.146], [4.228, 7.688, 3.963], [1.15, 8.778, 7.627], [3.699, 10.147, 9.108], [4.831, 8.605, 6.588], [5.201, 2.635, 3.2], [2.514, 7.036, 6.229], [6.608, 2.664, 0.074], [10.838, 10.385, 10.77], [0.468, 4.321, 0.194], [8.506, 9.739, 7.42], [2.754, 0.616, 3.736], [3.834, 7.605, 1.26], [2.779, 4.512, 4.746], [6.422, 3.002, 5.717], [7.718, 4.889, 9.805], [0.328, 0.537, 7.957], [3.978, 2.881, 0.488], [9.322, 9.697, 3.435], [8.937, 5.47, 4.304], [1.668, 9.953, 1.726], [2.039, 2.886, 2.252], [4.911, 1.396, 9.486], [4.08, 5.012, 6.984], [6.873, 5.087, 7.206], [8.74, 0.866, 9.332], [2.12, 3.834, 8.54], [0.99, 6.106, 9.083], [9.983, 7.877, 5.6], [8.712, 4.438, 1.709], [10.772, 3.867, 3.101], [3.884, 7.38, 8.84], [1.213, 1.801, 10.847], [10.515, 8.502, 1.524], [9.523, 2.033, 0.426], [6.086, 10.618, 7.993], [1.335, 1.807, 5.866], [8.286, 9.904, 1.087], [2.544, 10.61, 6.519], [8.164, 3.156, 3.941], [6.178, 5.781, 1.334], [10.764, 1.024, 2.588], [6.081, 10.131, 10.473]], "Si": [[5.141, 2.719, 10.394], [9.019, 8.817, 2.072], [3.157, 6.149, 1.254], [0.63, 9.306, 0.617], [9.204, 4.249, 3.233], [7.834, 5.785, 8.405], [1.08, 0.373, 6.573], [5.113, 10.801, 9.384]], "Sn": [[10.926, 4.666, 8.235], [7.39, 4.732, 5.264], [6.681, 8.673, 7.371], [0.958, 10.734, 3.508], [6.721, 1.593, 4.234], [10.755, 1.033, 9.739], [7.821, 0.646, 7.579], [3.655, 1.733, 2.259], [5.419, 3.427, 7.425], [6.277, 10.478, 1.4], [3.957, 6.11, 5.147], [0.465, 6.354, 0.075], [0.866, 8.083, 5.816], [3.065, 5.667, 8.775], [3.13, 8.86, 7.734], [8.04, 6.011, 0.736], [0.21, 2.699, 1.435], [2.252, 3.478, 6.408], [8.24, 2.828, 9.964], [8.99, 9.585, 5.394]], "Zn": [[9.065, 0.59, 1.765], [2.258, 3.439, 10.576], [5.488, 4.404, 2.52], [1.776, 4.626, 3.121], [3.75, 0.733, 5.502], [5.466, 9.224, 4.615], [5.561, 7.336, 2.328], [2.855, 8.521, 2.669]]}}, "structure_relaxed_by_dft": {"cubic_cell_side_angstrom": 10.995, "positions_angstrom": {"O": [[0.042, 10.615, 5.444], [5.781, 5.489, 4.391], [5.45, 0.189, 4.864], [1.345, 8.126, 10.777], [9.55, 6.575, 10.643], [4.918, 3.959, 9.294], [10.037, 3.042, 8.964], [1.562, 6.247, 1.835], [7.21, 7.261, 8.642], [4.448, 0.213, 1.346], [7.126, 2.475, 8.158], [3.91, 2.328, 6.683], [9.291, 5.667, 7.752], [0.566, 4.527, 6.412], [6.048, 9.086, 2.74], [1.508, 8.854, 4.082], [7.199, 8.56, 5.441], [3.017, 5.404, 10.802], [3.738, 5.199, 2.419], [7.283, 0.861, 2.476], [8.144, 0.617, 5.568], [8.206, 7.416, 2.149], [4.216, 7.688, 3.966], [1.132, 8.764, 7.624], [3.688, 10.148, 9.107], [4.814, 8.586, 6.598], [5.188, 2.622, 3.203], [2.495, 6.993, 6.23], [6.607, 2.669, 0.077], [10.813, 10.377, 10.763], [0.461, 4.323, 0.173], [8.501, 9.726, 7.419], [2.749, 0.607, 3.736], [3.825, 7.608, 1.262], [2.779, 4.502, 4.742], [6.416, 3.016, 5.7], [7.711, 4.886, 9.793], [0.295, 0.536, 7.943], [3.983, 2.879, 0.501], [9.32, 9.686, 3.43], [8.94, 5.467, 4.31], [1.662, 9.955, 1.723], [2.036, 2.874, 2.242], [4.909, 1.411, 9.474], [4.099, 5.024, 6.977], [6.871, 5.097, 7.2], [8.721, 0.862, 9.337], [2.128, 3.824, 8.531], [1.009, 6.112, 9.067], [9.964, 7.856, 5.594], [8.726, 4.448, 1.701], [10.777, 3.871, 3.096], [3.882, 7.381, 8.852], [1.21, 1.792, 10.833], [10.516, 8.48, 1.521], [9.507, 2.044, 0.428], [6.075, 10.623, 7.98], [1.331, 1.811, 5.858], [8.282, 9.882, 1.078], [2.532, 10.601, 6.521], [8.162, 3.151, 3.921], [6.167, 5.763, 1.325], [10.751, 1.029, 2.579], [6.083, 10.131, 10.456]], "Si": [[5.139, 2.732, 10.388], [9.016, 8.798, 2.068], [3.15, 6.148, 1.258], [0.632, 9.301, 0.61], [9.204, 4.247, 3.233], [7.837, 5.788, 8.396], [1.064, 0.374, 6.564], [5.105, 10.803, 9.375]], "Sn": [[10.929, 4.666, 8.238], [7.385, 4.739, 5.258], [6.666, 8.672, 7.376], [0.947, 10.728, 3.511], [6.721, 1.593, 4.23], [10.734, 1.033, 9.732], [7.826, 0.645, 7.574], [3.649, 1.718, 2.255], [5.422, 3.432, 7.414], [6.274, 10.456, 1.396], [3.956, 6.103, 5.138], [0.461, 6.36, 0.064], [0.861, 8.05, 5.816], [3.089, 5.652, 8.78], [3.112, 8.854, 7.741], [8.024, 6.003, 0.728], [0.205, 2.705, 1.424], [2.253, 3.476, 6.403], [8.234, 2.835, 9.951], [8.979, 9.571, 5.391]], "Zn": [[9.056, 0.584, 1.76], [2.266, 3.423, 10.564], [5.479, 4.382, 2.506], [1.764, 4.612, 3.122], [3.749, 0.731, 5.503], [5.454, 9.211, 4.615], [5.546, 7.311, 2.34], [2.85, 8.537, 2.664]]}}, "run_times": ["r²SCAN response to a field in our DFT code, 4 runs (97 to 102 atoms): 28 to 34 s each on one H100."]}